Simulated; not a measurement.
{"material": "amorphous La₁O₁.₂₉N₀.₁₄ on GaN", "family": "amorphous insulators on GaN and silicon carbide", "design": {"channel": "GaN", "host": "La", "guest": null, "share": 0.3, "nitrogen": 0.1}, "what": "one periodic stack of amorphous La₁O₁.₂₉N₀.₁₄ and GaN(0001), with two interfaces", "formula": "Ga120La40H18N126O60", "method": "Quenched from the melt with the learned potential PET-MAD, and partly relaxed in r²SCAN with the channel's inner planes held. The barriers use this stack's line-up, HSE06 edges for the channel, and dielectric-dependent PBE0 edges for the vibrating glass. The channel is two mirrored halves, whose backs are capped with hydrogen and face each other across a gap.", "check_against_measurements": {"summary": "Barriers for holes were compared with 18 photoemission values from three groups, mostly of simple oxides on GaN. A change of insulator within one group's values was 0.63 eV off, against 1.03 eV for predicting no change, but among the metal oxides alone it was hardly better than predicting no change. Barriers for electrons failed the same check (1.6 eV off, no better than no change), and oxynitrides, the interface's own dipole and the other properties are unchecked.", "properties": {"barrier for holes": {"bar": "missed, with an error in a change of 0.63 eV, where 0.5 was allowed and predicting no change gives 1.03", "least_change_taken_as_resolved": "0.65 eV"}}, "failed": {"barrier for electrons": "an error in a change of 1.63 eV, against a bar of 0.50 and 1.60 for predicting no change"}}, "known_limit": "Against 12 measured cases on GaN and SiC, ten of this method's conduction edges were within about 0.8 eV, as often high as low. MgO's was about 3 eV too low, and that of an oxide of Al and Ti 1.5 eV too high. So a change in the barrier for electrons between insulators was no better than predicting none.", "caveats": ["By our own rule, a cell is partly crystallised if its cations' strongest Bragg peak is over half a perfect crystal's. Glassy ones have 0.15 to 0.4 of it, and some lie between.", "The hybrid's gaps of these glasses can miss those of real films by about 2 eV either way. Silica's is 9.9 eV against a measured 8.9 (Afanas'ev and Stesmans, 2000), and MgO's barriers on GaN are 2.3 eV for holes and 0.1 for electrons, against a measured 1.2 and 2.8 (Supardan and colleagues, 2019)."], "caution": "Some of these results are doubtful; see the notes after them.", "against_photoemission": "This very pair wasn't compared. In the check's La₂O₃ on GaN, the barrier for holes is 0.97 eV below one group's measured value. Nitrogen moves the valence edge, and this design may miss by another amount.", "quench_ps": 13.8, "partly_crystallised": false, "strongest_bragg_peak_of_the_cations": 0.206, "barriers_ev": {"electrons": 1.154, "holes": -0.39}, "r2scan_gap_at_one_k_point_ev": 1.489, "largest_force_left_ev_angstrom": 0.403, "structure_from_learned_potential": {"lattice_angstrom": [[9.567, 5.524, 0.0], [-9.567, 5.524, 0.0], [0.0, 0.0, 49.597]], "sites_fractional": [["Ga", 0.0043, 0.4898, 0.567], ["Ga", 0.1885, 0.8324, 0.5677], ["Ga", 0.002, 0.0022, 0.5674], ["Ga", 0.1805, 0.3379, 0.5663], ["Ga", 0.3358, 0.6864, 0.5657], ["Ga", 0.3322, 0.1613, 0.5666], ["Ga", 0.5028, 0.5039, 0.5582], ["Ga", 0.6642, 0.8303, 0.5645], ["Ga", 0.4819, 0.9774, 0.563], ["Ga", 0.6621, 0.3303, 0.5661], ["Ga", 0.8446, 0.6593, 0.5674], ["Ga", 0.8212, 0.159, 0.5674], ["N", 0.16, 0.6578, 0.552], ["N", 0.3313, 0.0016, 0.5506], ["N", 0.1692, 0.166, 0.5534], ["N", 0.3383, 0.5131, 0.5534], ["N", 0.5054, 0.8298, 0.5493], ["N", 0.4966, 0.3331, 0.5527], ["N", 0.6774, 0.6663, 0.5534], ["N", 0.8322, 0.9975, 0.5535], ["N", 0.6541, 0.1575, 0.5537], ["N", 0.8355, 0.4912, 0.5536], ["N", 0.0101, 0.8335, 0.5563], ["N", 0.0009, 0.3221, 0.5542], ["Ga", 0.165, 0.6656, 0.5131], ["Ga", 0.3323, 0.0, 0.5123], ["Ga", 0.1667, 0.166, 0.5138], ["Ga", 0.3316, 0.5019, 0.5128], ["Ga", 0.5007, 0.8328, 0.5114], ["Ga", 0.4994, 0.3308, 0.5127], ["Ga", 0.6705, 0.669, 0.5127], ["Ga", 0.8338, 0.0007, 0.5138], ["Ga", 0.6653, 0.1652, 0.5137], ["Ga", 0.8343, 0.4991, 0.5138], ["Ga", 0.0026, 0.8341, 0.5149], ["Ga", 0.9997, 0.3315, 0.5142], ["N", 0.0, 0.5, 0.5004], ["N", 0.1667, 0.8333, 0.5004], ["N", 0.0, 0.0, 0.5004], ["N", 0.1667, 0.3333, 0.5004], ["N", 0.3333, 0.6667, 0.5004], ["N", 0.3333, 0.1667, 0.5004], ["N", 0.5, 0.5, 0.5004], ["N", 0.6667, 0.8333, 0.5004], ["N", 0.5, 0.0, 0.5004], ["N", 0.6667, 0.3333, 0.5004], ["N", 0.8333, 0.6667, 0.5004], ["N", 0.8333, 0.1667, 0.5004], ["Ga", 0.0, 0.5, 0.461], ["Ga", 0.1667, 0.8333, 0.461], ["Ga", 0.0, 0.0, 0.461], ["Ga", 0.1667, 0.3333, 0.461], ["Ga", 0.3333, 0.6667, 0.461], ["Ga", 0.3333, 0.1667, 0.461], ["Ga", 0.5, 0.5, 0.461], ["Ga", 0.6667, 0.8333, 0.461], ["Ga", 0.5, 0.0, 0.461], ["Ga", 0.6667, 0.3333, 0.461], ["Ga", 0.8333, 0.6667, 0.461], ["Ga", 0.8333, 0.1667, 0.461], ["N", 0.1667, 0.6667, 0.4481], ["N", 0.3333, 1.0, 0.4481], ["N", 0.1667, 0.1667, 0.4481], ["N", 0.3333, 0.5, 0.4481], ["N", 0.5, 0.8333, 0.4481], ["N", 0.5, 0.3333, 0.4481], ["N", 0.6667, 0.6667, 0.4481], ["N", 0.8333, 1.0, 0.4481], ["N", 0.6667, 0.1667, 0.4481], ["N", 0.8333, 0.5, 0.4481], ["N", 0.0, 0.8333, 0.4481], ["N", 1.0, 0.3333, 0.4481], ["Ga", 0.1667, 0.6667, 0.4086], ["Ga", 0.3333, 1.0, 0.4086], ["Ga", 0.1667, 0.1667, 0.4086], ["Ga", 0.3333, 0.5, 0.4086], ["Ga", 0.5, 0.8333, 0.4086], ["Ga", 0.5, 0.3333, 0.4086], ["Ga", 0.6667, 0.6667, 0.4086], ["Ga", 0.8333, 1.0, 0.4086], ["Ga", 0.6667, 0.1667, 0.4086], ["Ga", 0.8333, 0.5, 0.4086], ["Ga", 0.0, 0.8333, 0.4086], ["Ga", 1.0, 0.3333, 0.4086], ["N", 0.0, 0.5, 0.3957], ["N", 0.1667, 0.8333, 0.3957], ["N", 0.0, 0.0, 0.3957], ["N", 0.1667, 0.3333, 0.3957], ["N", 0.3333, 0.6667, 0.3957], ["N", 0.3333, 0.1667, 0.3957], ["N", 0.5, 0.5, 0.3957], ["N", 0.6667, 0.8333, 0.3957], ["N", 0.5, 0.0, 0.3957], ["N", 0.6667, 0.3333, 0.3957], ["N", 0.8333, 0.6667, 0.3957], ["N", 0.8333, 0.1667, 0.3957], ["Ga", 0.0, 0.5, 0.3562], ["Ga", 0.1667, 0.8333, 0.3562], ["Ga", 0.0, 0.0, 0.3562], ["Ga", 0.1667, 0.3333, 0.3562], ["Ga", 0.3333, 0.6667, 0.3562], ["Ga", 0.3333, 0.1667, 0.3562], ["Ga", 0.5, 0.5, 0.3562], ["Ga", 0.6667, 0.8333, 0.3562], ["Ga", 0.5, 0.0, 0.3562], ["Ga", 0.6667, 0.3333, 0.3562], ["Ga", 0.8333, 0.6667, 0.3562], ["Ga", 0.8333, 0.1667, 0.3562], ["N", 0.1667, 0.6667, 0.3433], ["N", 0.3333, 1.0, 0.3433], ["N", 0.1667, 0.1667, 0.3433], ["N", 0.3333, 0.5, 0.3433], ["N", 0.5, 0.8333, 0.3433], ["N", 0.5, 0.3333, 0.3433], ["N", 0.6667, 0.6667, 0.3433], ["N", 0.8333, 1.0, 0.3433], ["N", 0.6667, 0.1667, 0.3433], ["N", 0.8333, 0.5, 0.3433], ["N", 0.0, 0.8333, 0.3433], ["N", 1.0, 0.3333, 0.3433], ["H", 0.3333, 1.0, 0.3228], ["H", 0.1667, 0.1667, 0.3228], ["H", 0.3333, 0.5, 0.3228], ["H", 0.5, 0.8333, 0.3228], ["H", 0.6667, 0.6667, 0.3228], ["H", 0.6667, 0.1667, 0.3228], ["H", 0.8333, 0.5, 0.3228], ["H", 0.0, 0.8333, 0.3228], ["H", 1.0, 0.3333, 0.3228], ["Ga", 0.998, 0.4956, 0.9961], ["Ga", 0.1667, 0.8427, 0.9987], ["Ga", 0.0054, 0.0124, 0.9986], ["Ga", 0.1844, 0.3407, 0.9995], ["Ga", 0.3332, 0.674, 0.999], ["Ga", 0.357, 0.1855, 0.0003], ["Ga", 0.504, 0.5053, 0.0113], ["Ga", 0.6661, 0.8338, 0.9983], ["Ga", 0.498, 0.9994, 0.0001], ["Ga", 0.6456, 0.3245, 0.0018], ["Ga", 0.8338, 0.6622, 0.001], ["Ga", 0.8259, 0.1643, 0.9983], ["N", 0.1616, 0.6684, 0.0108], ["N", 0.3343, 0.006, 0.0127], ["N", 0.1788, 0.1717, 0.012], ["N", 0.3374, 0.5102, 0.0141], ["N", 0.5012, 0.8344, 0.0128], ["N", 0.5005, 0.3415, 0.0193], ["N", 0.672, 0.6727, 0.0138], ["N", 0.8324, 0.0013, 0.0119], ["N", 0.6639, 0.1666, 0.0131], ["N", 0.829, 0.4899, 0.0117], ["N", 0.998, 0.8381, 0.0117], ["N", 0.0053, 0.3315, 0.0099], ["Ga", 0.1653, 0.6668, 0.0512], ["Ga", 0.3334, 0.0005, 0.0522], ["Ga", 0.1685, 0.167, 0.0519], ["Ga", 0.3306, 0.501, 0.0538], ["Ga", 0.5004, 0.8334, 0.052], ["Ga", 0.4998, 0.3317, 0.0566], ["Ga", 0.6706, 0.671, 0.0538], ["Ga", 0.8334, 0.0004, 0.0516], ["Ga", 0.6666, 0.1659, 0.0524], ["Ga", 0.8332, 0.498, 0.0518], ["Ga", 0.0008, 0.835, 0.0517], ["Ga", 0.0, 0.333, 0.051], ["N", 0.0, 0.5, 0.0653], ["N", 0.1667, 0.8333, 0.0653], ["N", 0.0, 0.0, 0.0653], ["N", 0.1667, 0.3333, 0.0653], ["N", 0.3333, 0.6667, 0.0653], ["N", 0.3333, 0.1667, 0.0653], ["N", 0.5, 0.5, 0.0653], ["N", 0.6667, 0.8333, 0.0653], ["N", 0.5, 0.0, 0.0653], ["N", 0.6667, 0.3333, 0.0653], ["N", 0.8333, 0.6667, 0.0653], ["N", 0.8333, 0.1667, 0.0653], ["Ga", 0.0, 0.5, 0.1047], ["Ga", 0.1667, 0.8333, 0.1047], ["Ga", 0.0, 0.0, 0.1047], ["Ga", 0.1667, 0.3333, 0.1047], ["Ga", 0.3333, 0.6667, 0.1047], ["Ga", 0.3333, 0.1667, 0.1047], ["Ga", 0.5, 0.5, 0.1047], ["Ga", 0.6667, 0.8333, 0.1047], ["Ga", 0.5, 0.0, 0.1047], ["Ga", 0.6667, 0.3333, 0.1047], ["Ga", 0.8333, 0.6667, 0.1047], ["Ga", 0.8333, 0.1667, 0.1047], ["N", 0.1667, 0.6667, 0.1176], ["N", 0.3333, 1.0, 0.1176], ["N", 0.1667, 0.1667, 0.1176], ["N", 0.3333, 0.5, 0.1176], ["N", 0.5, 0.8333, 0.1176], ["N", 0.5, 0.3333, 0.1176], ["N", 0.6667, 0.6667, 0.1176], ["N", 0.8333, 1.0, 0.1176], ["N", 0.6667, 0.1667, 0.1176], ["N", 0.8333, 0.5, 0.1176], ["N", 0.0, 0.8333, 0.1176], ["N", 1.0, 0.3333, 0.1176], ["Ga", 0.1667, 0.6667, 0.1571], ["Ga", 0.3333, 1.0, 0.1571], ["Ga", 0.1667, 0.1667, 0.1571], ["Ga", 0.3333, 0.5, 0.1571], ["Ga", 0.5, 0.8333, 0.1571], ["Ga", 0.5, 0.3333, 0.1571], ["Ga", 0.6667, 0.6667, 0.1571], ["Ga", 0.8333, 1.0, 0.1571], ["Ga", 0.6667, 0.1667, 0.1571], ["Ga", 0.8333, 0.5, 0.1571], ["Ga", 0.0, 0.8333, 0.1571], ["Ga", 1.0, 0.3333, 0.1571], ["N", 0.0, 0.5, 0.17], ["N", 0.1667, 0.8333, 0.17], ["N", 0.0, 0.0, 0.17], ["N", 0.1667, 0.3333, 0.17], ["N", 0.3333, 0.6667, 0.17], ["N", 0.3333, 0.1667, 0.17], ["N", 0.5, 0.5, 0.17], ["N", 0.6667, 0.8333, 0.17], ["N", 0.5, 0.0, 0.17], ["N", 0.6667, 0.3333, 0.17], ["N", 0.8333, 0.6667, 0.17], ["N", 0.8333, 0.1667, 0.17], ["Ga", 0.0, 0.5, 0.2095], ["Ga", 0.1667, 0.8333, 0.2095], ["Ga", 0.0, 0.0, 0.2095], ["Ga", 0.1667, 0.3333, 0.2095], ["Ga", 0.3333, 0.6667, 0.2095], ["Ga", 0.3333, 0.1667, 0.2095], ["Ga", 0.5, 0.5, 0.2095], ["Ga", 0.6667, 0.8333, 0.2095], ["Ga", 0.5, 0.0, 0.2095], ["Ga", 0.6667, 0.3333, 0.2095], ["Ga", 0.8333, 0.6667, 0.2095], ["Ga", 0.8333, 0.1667, 0.2095], ["N", 0.1667, 0.6667, 0.2224], ["N", 0.3333, 1.0, 0.2224], ["N", 0.1667, 0.1667, 0.2224], ["N", 0.3333, 0.5, 0.2224], ["N", 0.5, 0.8333, 0.2224], ["N", 0.5, 0.3333, 0.2224], ["N", 0.6667, 0.6667, 0.2224], ["N", 0.8333, 1.0, 0.2224], ["N", 0.6667, 0.1667, 0.2224], ["N", 0.8333, 0.5, 0.2224], ["N", 0.0, 0.8333, 0.2224], ["N", 1.0, 0.3333, 0.2224], ["H", 0.3333, 1.0, 0.2429], ["H", 0.1667, 0.1667, 0.2429], ["H", 0.3333, 0.5, 0.2429], ["H", 0.5, 0.8333, 0.2429], ["H", 0.6667, 0.6667, 0.2429], ["H", 0.6667, 0.1667, 0.2429], ["H", 0.8333, 0.5, 0.2429], ["H", 0.0, 0.8333, 0.2429], ["H", 1.0, 0.3333, 0.2429], ["La", 0.0935, 0.3658, 0.691], ["O", 0.0083, 0.0456, 0.9615], ["O", 0.9784, 0.0153, 0.6043], ["La", 0.725, 0.7127, 0.7527], ["O", 0.2429, 0.3636, 0.9632], ["O", 0.6447, 0.3329, 0.603], ["O", 0.8895, 0.4129, 0.827], ["O", 0.376, 0.5597, 0.9019], ["O", 0.4799, 0.6051, 0.77], ["O", 0.246, 0.2948, 0.8373], ["La", 0.1379, 0.8949, 0.8717], ["La", 0.0986, 0.035, 0.6872], ["O", 0.2423, 0.9448, 0.7013], ["N", 0.2772, 0.5948, 0.668], ["La", 0.3032, 0.3244, 0.8815], ["O", 0.1684, 0.6684, 0.7222], ["La", 0.4827, 0.0968, 0.6937], ["La", 0.7736, 0.3298, 0.7389], ["O", 0.5292, 0.938, 0.6586], ["O", 0.9849, 0.1231, 0.7092], ["O", 0.3522, 0.1423, 0.603], ["O", 0.362, 0.8641, 0.7646], ["La", 0.9543, 0.645, 0.815], ["O", 0.3836, 0.858, 0.9105], ["La", 0.0144, 0.2335, 0.6225], ["La", 0.4342, 0.7275, 0.6325], ["N", 0.6187, 0.538, 0.7192], ["O", 0.1433, 0.353, 0.7837], ["O", 0.6751, 0.075, 0.8691], ["La", 0.1764, 0.6997, 0.9355], ["O", 0.2362, 0.3524, 0.6022], ["O", 0.5983, 0.7215, 0.8488], ["La", 0.2177, 0.5544, 0.7566], ["O", 0.6525, 0.8031, 0.9613], ["O", 0.5984, 0.6637, 0.6565], ["La", 0.4669, 0.6213, 0.6984], ["O", 0.6927, 0.1197, 0.7162], ["O", 0.3121, 0.5986, 0.8278], ["La", 0.4752, 0.5248, 0.8145], ["O", 0.0841, 0.6413, 0.781], ["La", 0.6189, 0.9771, 0.9322], ["O", 0.7479, 0.1888, 0.7726], ["La", 0.7759, 0.88, 0.8164], ["O", 0.4458, 0.0814, 0.8291], ["La", 0.7209, 0.4074, 0.9428], ["La", 0.5377, 0.1968, 0.8729], ["La", 0.3375, 0.8366, 0.8119], ["O", 0.8978, 0.1283, 0.8283], ["O", 0.1882, 0.1019, 0.7607], ["La", 0.8905, 0.8288, 0.9397], ["O", 0.3322, 0.6624, 0.9619], ["O", 0.8986, 0.2425, 0.6617], ["La", 0.0288, 0.2642, 0.9432], ["O", 0.4787, 0.9839, 0.9635], ["O", 0.0547, 0.228, 0.8981], ["La", 0.537, 0.0983, 0.6205], ["O", 0.9103, 0.8584, 0.8558], ["O", 0.146, 0.8862, 0.8127], ["N", 0.3468, 0.8353, 0.593], ["O", 0.1809, 0.2323, 0.6604], ["La", 0.7039, 0.1695, 0.8191], ["La", 0.464, 0.5676, 0.9448], ["La", 0.2713, 0.1346, 0.8076], ["O", 0.4553, 0.3326, 0.7914], ["La", 0.7895, 0.6569, 0.6872], ["O", 0.6358, 0.5325, 0.9202], ["O", 0.93, 0.5764, 0.6694], ["O", 0.5408, 0.4198, 0.8625], ["O", 0.8136, 0.6332, 0.9647], ["La", 0.1531, 0.8501, 0.7477], ["O", 0.9378, 0.7876, 0.7235], ["La", 0.168, 0.7191, 0.6796], ["O", 0.0214, 0.4708, 0.6039], ["La", 0.8679, 0.0507, 0.8745], ["N", 0.5127, 0.2747, 0.9697], ["O", 0.9968, 0.3629, 0.7347], ["La", 0.4104, 0.7386, 0.872], ["O", 0.0149, 0.7624, 0.9086], ["La", 0.0007, 0.1613, 0.756], ["O", 0.7485, 0.8644, 0.9059], ["O", 0.888, 0.8968, 0.6676], ["La", 0.6014, 0.955, 0.7561], ["La", 0.7572, 0.0138, 0.6841], ["O", 0.5314, 0.2325, 0.7317], ["O", 0.5904, 0.9306, 0.8055], ["La", 0.3671, 0.0823, 0.9386], ["La", 0.7059, 0.6493, 0.879], ["O", 0.6216, 0.7976, 0.601], ["O", 0.2177, 0.7542, 0.8566], ["N", 0.3156, 0.1203, 0.8915], ["La", 0.845, 0.4451, 0.6287], ["O", 0.8095, 0.9438, 0.7704], ["O", 0.7904, 0.1632, 0.6044], ["O", 0.8469, 0.643, 0.6051], ["O", 0.8036, 0.1568, 0.9607], ["La", 0.8057, 0.8076, 0.6237], ["La", 0.4186, 0.3476, 0.746], ["O", 0.7671, 0.6694, 0.7995], ["O", 0.1656, 0.8627, 0.9614], ["O", 0.2823, 0.4294, 0.722], ["O", 0.6366, 0.8303, 0.7189], ["La", 0.0899, 0.3825, 0.8255], ["La", 0.3874, 0.3113, 0.6329], ["O", 0.993, 0.4787, 0.958], ["O", 0.5956, 0.1936, 0.9184], ["N", 0.5058, 0.2161, 0.6552]]}, "structure_after_r2scan": {"lattice_angstrom": [[9.567, 5.524, 0.0], [-9.567, 5.524, 0.0], [0.0, 0.0, 49.597]], "sites_fractional": [["Ga", 0.0019, 0.4886, 0.5672], ["Ga", 0.1868, 0.8316, 0.5678], ["Ga", 0.0001, 0.0004, 0.5672], ["Ga", 0.179, 0.3385, 0.5663], ["Ga", 0.3346, 0.6861, 0.5654], ["Ga", 0.3307, 0.1619, 0.5669], ["Ga", 0.5018, 0.5034, 0.559], ["Ga", 0.661, 0.8282, 0.5641], ["Ga", 0.4807, 0.9771, 0.563], ["Ga", 0.6614, 0.3295, 0.5663], ["Ga", 0.8433, 0.6576, 0.5676], ["Ga", 0.8186, 0.1563, 0.5672], ["N", 0.1581, 0.6566, 0.5519], ["N", 0.33, 0.0021, 0.5506], ["N", 0.1676, 0.1661, 0.5533], ["N", 0.3376, 0.5125, 0.5531], ["N", 0.5036, 0.8295, 0.5489], ["N", 0.4959, 0.3327, 0.5527], ["N", 0.6765, 0.6651, 0.5531], ["N", 0.83, 0.9952, 0.553], ["N", 0.653, 0.157, 0.5534], ["N", 0.8343, 0.4904, 0.5533], ["N", 0.0087, 0.8323, 0.5559], ["N", 0.9993, 0.321, 0.554], ["Ga", 0.1646, 0.6654, 0.5133], ["Ga", 0.3322, 0.0002, 0.5125], ["Ga", 0.1666, 0.166, 0.5141], ["Ga", 0.3318, 0.502, 0.513], ["Ga", 0.5005, 0.833, 0.5113], ["Ga", 0.4993, 0.3309, 0.513], ["Ga", 0.6703, 0.6685, 0.513], ["Ga", 0.8335, 0.0005, 0.5139], ["Ga", 0.665, 0.1651, 0.5139], ["Ga", 0.8342, 0.4991, 0.514], ["Ga", 0.0025, 0.8338, 0.5151], ["Ga", 0.9995, 0.3314, 0.5144], ["N", 0.0, 0.5, 0.5004], ["N", 0.1667, 0.8333, 0.5004], ["N", 0.0, 0.0, 0.5004], ["N", 0.1667, 0.3333, 0.5004], ["N", 0.3333, 0.6667, 0.5004], ["N", 0.3333, 0.1667, 0.5004], ["N", 0.5, 0.5, 0.5004], ["N", 0.6667, 0.8333, 0.5004], ["N", 0.5, 0.0, 0.5004], ["N", 0.6667, 0.3333, 0.5004], ["N", 0.8333, 0.6667, 0.5004], ["N", 0.8333, 0.1667, 0.5004], ["Ga", 0.0, 0.5, 0.461], ["Ga", 0.1667, 0.8333, 0.461], ["Ga", 0.0, 0.0, 0.461], ["Ga", 0.1667, 0.3333, 0.461], ["Ga", 0.3333, 0.6667, 0.461], ["Ga", 0.3333, 0.1667, 0.461], ["Ga", 0.5, 0.5, 0.461], ["Ga", 0.6667, 0.8333, 0.461], ["Ga", 0.5, 0.0, 0.461], ["Ga", 0.6667, 0.3333, 0.461], ["Ga", 0.8333, 0.6667, 0.461], ["Ga", 0.8333, 0.1667, 0.461], ["N", 0.1667, 0.6667, 0.4481], ["N", 0.3333, 1.0, 0.4481], ["N", 0.1667, 0.1667, 0.4481], ["N", 0.3333, 0.5, 0.4481], ["N", 0.5, 0.8333, 0.4481], ["N", 0.5, 0.3333, 0.4481], ["N", 0.6667, 0.6667, 0.4481], ["N", 0.8333, 1.0, 0.4481], ["N", 0.6667, 0.1667, 0.4481], ["N", 0.8333, 0.5, 0.4481], ["N", 0.0, 0.8333, 0.4481], ["N", 1.0, 0.3333, 0.4481], ["Ga", 0.1667, 0.6667, 0.4086], ["Ga", 0.3333, 1.0, 0.4086], ["Ga", 0.1667, 0.1667, 0.4086], ["Ga", 0.3333, 0.5, 0.4086], ["Ga", 0.5, 0.8333, 0.4086], ["Ga", 0.5, 0.3333, 0.4086], ["Ga", 0.6667, 0.6667, 0.4086], ["Ga", 0.8333, 1.0, 0.4086], ["Ga", 0.6667, 0.1667, 0.4086], ["Ga", 0.8333, 0.5, 0.4086], ["Ga", 0.0, 0.8333, 0.4086], ["Ga", 1.0, 0.3333, 0.4086], ["N", 0.0, 0.5, 0.3957], ["N", 0.1667, 0.8333, 0.3957], ["N", 0.0, 0.0, 0.3957], ["N", 0.1667, 0.3333, 0.3957], ["N", 0.3333, 0.6667, 0.3957], ["N", 0.3333, 0.1667, 0.3957], ["N", 0.5, 0.5, 0.3957], ["N", 0.6667, 0.8333, 0.3957], ["N", 0.5, 0.0, 0.3957], ["N", 0.6667, 0.3333, 0.3957], ["N", 0.8333, 0.6667, 0.3957], ["N", 0.8333, 0.1667, 0.3957], ["Ga", 0.0, 0.5, 0.3562], ["Ga", 0.1667, 0.8333, 0.3562], ["Ga", 0.0, 0.0, 0.3562], ["Ga", 0.1667, 0.3333, 0.3562], ["Ga", 0.3333, 0.6667, 0.3562], ["Ga", 0.3333, 0.1667, 0.3562], ["Ga", 0.5, 0.5, 0.3562], ["Ga", 0.6667, 0.8333, 0.3562], ["Ga", 0.5, 0.0, 0.3562], ["Ga", 0.6667, 0.3333, 0.3562], ["Ga", 0.8333, 0.6667, 0.3562], ["Ga", 0.8333, 0.1667, 0.3562], ["N", 0.1667, 0.6667, 0.3433], ["N", 0.3333, 1.0, 0.3433], ["N", 0.1667, 0.1667, 0.3433], ["N", 0.3333, 0.5, 0.3433], ["N", 0.5, 0.8333, 0.3433], ["N", 0.5, 0.3333, 0.3433], ["N", 0.6667, 0.6667, 0.3433], ["N", 0.8333, 1.0, 0.3433], ["N", 0.6667, 0.1667, 0.3433], ["N", 0.8333, 0.5, 0.3433], ["N", 0.0, 0.8333, 0.3433], ["N", 1.0, 0.3333, 0.3433], ["H", 0.3333, 1.0, 0.3228], ["H", 0.1667, 0.1667, 0.3228], ["H", 0.3333, 0.5, 0.3228], ["H", 0.5, 0.8333, 0.3228], ["H", 0.6667, 0.6667, 0.3228], ["H", 0.6667, 0.1667, 0.3228], ["H", 0.8333, 0.5, 0.3228], ["H", 0.0, 0.8333, 0.3228], ["H", 1.0, 0.3333, 0.3228], ["Ga", 0.9969, 0.4953, 0.9961], ["Ga", 0.1677, 0.8442, 0.9991], ["Ga", 0.0037, 0.0102, 0.9978], ["Ga", 0.1837, 0.3411, 0.9992], ["Ga", 0.3327, 0.6744, 0.9986], ["Ga", 0.3567, 0.1868, 0.0], ["Ga", 0.5045, 0.5027, 0.0096], ["Ga", 0.6661, 0.8336, 0.9989], ["Ga", 0.4984, 0.0008, 0.0015], ["Ga", 0.6454, 0.3255, 0.0016], ["Ga", 0.8374, 0.6638, 0.0011], ["Ga", 0.8262, 0.1655, 0.999], ["N", 0.1613, 0.6687, 0.011], ["N", 0.3344, 0.0077, 0.0133], ["N", 0.1772, 0.1714, 0.0116], ["N", 0.3388, 0.5103, 0.0136], ["N", 0.5006, 0.834, 0.0132], ["N", 0.5002, 0.3404, 0.0196], ["N", 0.6726, 0.6709, 0.0136], ["N", 0.8326, 0.0019, 0.0122], ["N", 0.6647, 0.1688, 0.0137], ["N", 0.8289, 0.4899, 0.012], ["N", 0.9993, 0.8397, 0.0123], ["N", 0.0058, 0.3324, 0.0104], ["Ga", 0.165, 0.6667, 0.051], ["Ga", 0.3331, 0.0009, 0.0522], ["Ga", 0.1683, 0.1667, 0.0514], ["Ga", 0.3315, 0.5012, 0.0533], ["Ga", 0.5001, 0.8331, 0.0521], ["Ga", 0.4998, 0.332, 0.0565], ["Ga", 0.67, 0.67, 0.0533], ["Ga", 0.8336, 0.0005, 0.0515], ["Ga", 0.6668, 0.1667, 0.0525], ["Ga", 0.8331, 0.4977, 0.0517], ["Ga", 0.0008, 0.8354, 0.0517], ["Ga", 0.0004, 0.3333, 0.0509], ["N", 0.0, 0.5, 0.0653], ["N", 0.1667, 0.8333, 0.0653], ["N", 0.0, 0.0, 0.0653], ["N", 0.1667, 0.3333, 0.0653], ["N", 0.3333, 0.6667, 0.0653], ["N", 0.3333, 0.1667, 0.0653], ["N", 0.5, 0.5, 0.0653], ["N", 0.6667, 0.8333, 0.0653], ["N", 0.5, 0.0, 0.0653], ["N", 0.6667, 0.3333, 0.0653], ["N", 0.8333, 0.6667, 0.0653], ["N", 0.8333, 0.1667, 0.0653], ["Ga", 0.0, 0.5, 0.1047], ["Ga", 0.1667, 0.8333, 0.1047], ["Ga", 0.0, 0.0, 0.1047], ["Ga", 0.1667, 0.3333, 0.1047], ["Ga", 0.3333, 0.6667, 0.1047], ["Ga", 0.3333, 0.1667, 0.1047], ["Ga", 0.5, 0.5, 0.1047], ["Ga", 0.6667, 0.8333, 0.1047], ["Ga", 0.5, 0.0, 0.1047], ["Ga", 0.6667, 0.3333, 0.1047], ["Ga", 0.8333, 0.6667, 0.1047], ["Ga", 0.8333, 0.1667, 0.1047], ["N", 0.1667, 0.6667, 0.1176], ["N", 0.3333, 1.0, 0.1176], ["N", 0.1667, 0.1667, 0.1176], ["N", 0.3333, 0.5, 0.1176], ["N", 0.5, 0.8333, 0.1176], ["N", 0.5, 0.3333, 0.1176], ["N", 0.6667, 0.6667, 0.1176], ["N", 0.8333, 1.0, 0.1176], ["N", 0.6667, 0.1667, 0.1176], ["N", 0.8333, 0.5, 0.1176], ["N", 0.0, 0.8333, 0.1176], ["N", 1.0, 0.3333, 0.1176], ["Ga", 0.1667, 0.6667, 0.1571], ["Ga", 0.3333, 1.0, 0.1571], ["Ga", 0.1667, 0.1667, 0.1571], ["Ga", 0.3333, 0.5, 0.1571], ["Ga", 0.5, 0.8333, 0.1571], ["Ga", 0.5, 0.3333, 0.1571], ["Ga", 0.6667, 0.6667, 0.1571], ["Ga", 0.8333, 1.0, 0.1571], ["Ga", 0.6667, 0.1667, 0.1571], ["Ga", 0.8333, 0.5, 0.1571], ["Ga", 0.0, 0.8333, 0.1571], ["Ga", 1.0, 0.3333, 0.1571], ["N", 0.0, 0.5, 0.17], ["N", 0.1667, 0.8333, 0.17], ["N", 0.0, 0.0, 0.17], ["N", 0.1667, 0.3333, 0.17], ["N", 0.3333, 0.6667, 0.17], ["N", 0.3333, 0.1667, 0.17], ["N", 0.5, 0.5, 0.17], ["N", 0.6667, 0.8333, 0.17], ["N", 0.5, 0.0, 0.17], ["N", 0.6667, 0.3333, 0.17], ["N", 0.8333, 0.6667, 0.17], ["N", 0.8333, 0.1667, 0.17], ["Ga", 0.0, 0.5, 0.2095], ["Ga", 0.1667, 0.8333, 0.2095], ["Ga", 0.0, 0.0, 0.2095], ["Ga", 0.1667, 0.3333, 0.2095], ["Ga", 0.3333, 0.6667, 0.2095], ["Ga", 0.3333, 0.1667, 0.2095], ["Ga", 0.5, 0.5, 0.2095], ["Ga", 0.6667, 0.8333, 0.2095], ["Ga", 0.5, 0.0, 0.2095], ["Ga", 0.6667, 0.3333, 0.2095], ["Ga", 0.8333, 0.6667, 0.2095], ["Ga", 0.8333, 0.1667, 0.2095], ["N", 0.1667, 0.6667, 0.2224], ["N", 0.3333, 1.0, 0.2224], ["N", 0.1667, 0.1667, 0.2224], ["N", 0.3333, 0.5, 0.2224], ["N", 0.5, 0.8333, 0.2224], ["N", 0.5, 0.3333, 0.2224], ["N", 0.6667, 0.6667, 0.2224], ["N", 0.8333, 1.0, 0.2224], ["N", 0.6667, 0.1667, 0.2224], ["N", 0.8333, 0.5, 0.2224], ["N", 0.0, 0.8333, 0.2224], ["N", 1.0, 0.3333, 0.2224], ["H", 0.3333, 1.0, 0.2429], ["H", 0.1667, 0.1667, 0.2429], ["H", 0.3333, 0.5, 0.2429], ["H", 0.5, 0.8333, 0.2429], ["H", 0.6667, 0.6667, 0.2429], ["H", 0.6667, 0.1667, 0.2429], ["H", 0.8333, 0.5, 0.2429], ["H", 0.0, 0.8333, 0.2429], ["H", 1.0, 0.3333, 0.2429], ["La", 0.0745, 0.3657, 0.6904], ["O", 0.9973, 0.0359, 0.961], ["O", 0.9726, 0.0092, 0.6036], ["La", 0.718, 0.7217, 0.7495], ["O", 0.2377, 0.3617, 0.9629], ["O", 0.6442, 0.3312, 0.6028], ["O", 0.8753, 0.4221, 0.824], ["O", 0.4034, 0.5724, 0.9006], ["O", 0.4641, 0.6537, 0.7656], ["O", 0.2372, 0.3066, 0.8369], ["La", 0.118, 0.8913, 0.8704], ["La", 0.0746, 0.0268, 0.6858], ["O", 0.2233, 0.9444, 0.6991], ["N", 0.2558, 0.5896, 0.6663], ["La", 0.2917, 0.3275, 0.8813], ["O", 0.2121, 0.6886, 0.7198], ["La", 0.4646, 0.0847, 0.6929], ["La", 0.7513, 0.3287, 0.7368], ["O", 0.5113, 0.932, 0.6579], ["O", 0.967, 0.1239, 0.7077], ["O", 0.3473, 0.146, 0.6032], ["O", 0.341, 0.8826, 0.7663], ["La", 0.9243, 0.6452, 0.8099], ["O", 0.3812, 0.8743, 0.9158], ["La", 0.0105, 0.2296, 0.6222], ["La", 0.4164, 0.7137, 0.6323], ["N", 0.5923, 0.5385, 0.7183], ["O", 0.1156, 0.3441, 0.7833], ["O", 0.6274, 0.0284, 0.8713], ["La", 0.162, 0.6995, 0.9356], ["O", 0.2354, 0.3593, 0.6021], ["O", 0.5652, 0.7114, 0.8457], ["La", 0.1904, 0.5582, 0.7581], ["O", 0.6505, 0.8021, 0.9623], ["O", 0.5719, 0.6477, 0.6552], ["La", 0.435, 0.6293, 0.7009], ["O", 0.6774, 0.1184, 0.7149], ["O", 0.2637, 0.6013, 0.8153], ["La", 0.4463, 0.549, 0.8075], ["O", 0.03, 0.65, 0.7721], ["La", 0.6185, 0.9822, 0.9346], ["O", 0.7319, 0.1876, 0.7711], ["La", 0.7523, 0.8829, 0.8158], ["O", 0.4403, 0.1052, 0.8261], ["La", 0.7202, 0.4132, 0.9416], ["La", 0.5127, 0.1808, 0.8731], ["La", 0.3242, 0.8467, 0.8128], ["O", 0.8708, 0.1312, 0.8298], ["O", 0.1671, 0.0963, 0.7603], ["La", 0.8708, 0.8164, 0.9377], ["O", 0.327, 0.6641, 0.9618], ["O", 0.8875, 0.2519, 0.6587], ["La", 0.0235, 0.2593, 0.9431], ["O", 0.4825, 0.9953, 0.9655], ["O", 0.037, 0.2343, 0.8975], ["La", 0.5241, 0.0949, 0.6208], ["O", 0.8801, 0.859, 0.8572], ["O", 0.123, 0.8836, 0.8178], ["N", 0.3444, 0.8356, 0.5921], ["O", 0.168, 0.2294, 0.6591], ["La", 0.6864, 0.179, 0.8154], ["La", 0.4609, 0.5721, 0.9443], ["La", 0.2618, 0.1473, 0.8064], ["O", 0.4294, 0.351, 0.7877], ["La", 0.757, 0.6457, 0.6851], ["O", 0.6569, 0.5643, 0.9231], ["O", 0.9079, 0.5646, 0.6707], ["O", 0.5291, 0.4024, 0.8688], ["O", 0.8357, 0.6399, 0.9651], ["La", 0.142, 0.8643, 0.7455], ["O", 0.9219, 0.7882, 0.7195], ["La", 0.1476, 0.7131, 0.6792], ["O", 0.015, 0.4671, 0.6037], ["La", 0.8485, 0.0473, 0.8748], ["N", 0.512, 0.2847, 0.9697], ["O", 0.9788, 0.3732, 0.7331], ["La", 0.4416, 0.7897, 0.8762], ["O", 0.0073, 0.7548, 0.9083], ["La", 0.9757, 0.1629, 0.7545], ["O", 0.7189, 0.8606, 0.9058], ["O", 0.8655, 0.8951, 0.6652], ["La", 0.5723, 0.9424, 0.7555], ["La", 0.7402, 0.0126, 0.6826], ["O", 0.5084, 0.2228, 0.73], ["O", 0.5721, 0.9354, 0.8054], ["La", 0.3628, 0.0791, 0.9385], ["La", 0.6694, 0.641, 0.8783], ["O", 0.607, 0.7854, 0.5997], ["O", 0.2539, 0.795, 0.8601], ["N", 0.2941, 0.1152, 0.8914], ["La", 0.8386, 0.4315, 0.6304], ["O", 0.7908, 0.9452, 0.77], ["O", 0.784, 0.153, 0.6036], ["O", 0.8443, 0.6425, 0.6049], ["O", 0.8027, 0.1597, 0.9619], ["La", 0.7934, 0.8018, 0.6224], ["La", 0.3945, 0.3377, 0.7421], ["O", 0.7346, 0.6722, 0.7973], ["O", 0.1701, 0.8679, 0.9622], ["O", 0.2594, 0.4269, 0.7223], ["O", 0.6303, 0.8368, 0.7167], ["La", 0.0686, 0.379, 0.8253], ["La", 0.382, 0.3181, 0.6346], ["O", 0.9901, 0.476, 0.9582], ["O", 0.5958, 0.2006, 0.9184], ["N", 0.4949, 0.2139, 0.6553]]}, "definitions": "The barrier for holes is the channel's valence edge less the insulator's, and that for electrons is the insulator's conduction edge less the channel's. By our own rule, the glass's valence edge passes over one filled level for every 20 anions, which in oxides usually puts it 0.2 to 0.7 eV under the highest, and with nitrogen can put it further. Its conduction edge passes over up to as many empty levels that are spread over fewer than ten atoms.", "notes_on_the_results": {"caveats": ["Half or more of this design's stacks partly crystallised, so its mean barriers aren't those of a wholly amorphous insulator."]}, "run_times": ["r²SCAN and HSE06 on the channel's crystal (4 atoms): 11 s on 16 vCPUs (Intel Xeon).", "melt, quench and vibrations of the glass with PET-MAD, 6 runs (90 atoms): 1,530 to 3,086 s each on 4 vCPUs (AMD EPYC).", "r²SCAN relaxation of the glass in the DFT code, 6 runs (90 atoms): 169 to 448 s each on 16 vCPUs (AMD EPYC, Intel Xeon).", "levels of the glass in the DFT code, once with HSE06 and twice with dielectric-dependent PBE0, 6 runs (90 atoms): 265 to 980 s each on 16 vCPUs (AMD EPYC, Intel Xeon).", "melt and quench of the insulator on the channel with PET-MAD, 10 runs (274 atoms): 891 to 1,240 s each on 16 vCPUs (Intel Xeon).", "r²SCAN relaxation of the stack in the DFT code, 10 runs (364 atoms): 626 to 1,572 s each on 16 vCPUs (Intel Xeon)."]}